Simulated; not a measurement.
{"reaction": "[Ge(OH)₄] + C₄H₆O₅ ⇌ [Ge(C₄H₅O₅)(OH)₃] + H₂O", "what": "Exchange of hydroxide, oxide or water for C₄H₆O₅, to give Ge(IV) with 1 × L-malate, at a net charge of 0", "ligand": {"name": "L-malate", "as_a_neutral_molecule": "C₄H₆O₅", "SMILES_without_its_movable_protons,_and_with_its_donors_numbered": "[O-:1][C@@H](CC([O-:4])=[O:5])C([O-:2])=[O:3]"}, "about": "An equilibrium in water at 25 °C and infinite dilution, of the sort that decides what wet etches, cleans and polishes dissolve and keep in solution. A complex here has one central atom, and is given in its lowest form found, with whatever number of bound waters that has. Ions and ligands are crossed to fill series, so many of these species would really precipitate, polymerise or react further, or form too slowly to be seen, and none of that is considered.", "series": ["Exchange of hydroxide, oxide or water for C₄H₆O₅, to give M(IV) with 1 × L-malate, at a net charge of 0", "Exchange of hydroxide, oxide or water for L, with a charge of 0, to give Ge(IV) with 1 × L, at a net charge of 0", "Exchange of hydroxide, oxide or water for C₄H₆O₅, to give Ge(IV) with n × L-malate, at a net charge of 0", "Exchange of hydroxide, oxide or water for C₄H₆O₅, to give Ge(IV) with 1 × L-malate, at a net charge of q"], "method": {"solvent": "There are two models of the water, both inside a continuum. The fuller one gives each solute 12 explicit outer waters, beyond any that are bound to its centre. The other has no outer waters. The continuum has no hydrogen bonds, and hydrates small or highly charged ions too weakly, so without outer waters a reaction that neutralises charge is often too favourable by many powers of ten.", "structures": "The learned potential OrbMol-v2, with a cheap continuum and corrections from DFT, searched the number of bound waters, the donors, the protons' places, the shape and the conformation. The lowest forms were then relaxed in B3LYP-D4 by PySCF, in C-PCM water with SMD's radii, with def2-SVP on H to F, def2-TZVP on heavier atoms (less the main groups' f functions), and diffuse functions on N, chalcogens and halogens. They were ranked by their free energy in ωB97M-V, the main method, less 8 kJ/mol for each bound water, which is our estimate of its gain from outer waters. The lowest was given outer waters, as were any close second and any likely form with one or two more bound waters, which may last only among outer ones. The lowest of those was then taken, by that method and the potential's vibrations, or by DFT's own where those were in doubt. It's used in every method. The model with no outer waters uses the form from which that cluster was begun, which needn't be its own lowest. Except under its clusters, a species is described below as it is with no outer waters.", "outer_waters": "The learned potential searched about 250 arrangements of the outer waters on that form, and B3LYP-D4 relaxed the whole of the likeliest cluster in which the solute keeps its protons and ligands. Its vibrations are from one-sided differences of DFT's forces, less the potential's estimate of their anharmonic error. A solute X has the chemical potential of X(H₂O)₁₂, less that of (H₂O)₁₂ at a twelfth of the liquid's concentration. One minimum so stands for the liquid's many arrangements. Bound waters may come off as it relaxes, which leaves more than 12 outer ones, and those further ones are subtracted at water's own chemical potential. The solute's conformation isn't searched again among the waters, so it may keep an inner hydrogen bond that they would really open. A free ligand, or an ion with only water's ligands, usually has the mean of two or three independent searches. Any CCSD(T) value with outer waters is ωB97M-V's, plus what CCSD(T) changes in the reaction without them, in which each proton is for this counted as H₃O⁺ less H₂O. There is none if a species has another form among the waters.", "free_energies": "All methods share the terms for nuclear motion: a rigid rotor with B3LYP-D4's unscaled harmonic vibrations, from differences of its forces, with Grimme's free-rotor entropy for modes under about 100 cm⁻¹. Small imaginary wavenumbers, which waters' nearly free turns often give, count as real. The terms include the spin's multiplicity and the symmetry number, which for a complex and its clusters is that of its donors on the nearest ideal polyhedron, halved if it's chiral and its ligand isn't. A linear complex has the whole molecule's, if that is larger. Other forms, conformers and orbital degeneracy aren't counted. Solutes are at 1 mol/L, and water is the pure liquid.", "energies": "Final energies are single points by PySCF, in the def2-TZVPD basis with density fitting, in SMD's continuum of water at 25 °C, with SMD18's radii for Br and I and at least 2 Å for each metal. Elements past Kr have def2's scalar-relativistic core potentials, and there is no other relativity, no spin–orbit coupling and no counterpoise correction. The second continuum is C-PCM, with 1.2 times the van der Waals radii (1.32 Å for H, and at least 2.4 Å for metals) and no surface tensions. The values in a vacuum are on the same structures. There most ions with two or more negative charges don't bind their last electrons, which only the basis holds in. CCSD(T) is a composite estimate of its basis limit in a vacuum, with ωB97M-V's solvation energy added: Hartree–Fock in quadruple zeta, MP2's correlation extrapolated from triple and quadruple zeta (both by PySCF), and Psi4's DLPNO-CCSD(T) less its local MP2 in triple zeta, with its normal cut-offs, but for a tight one on pairs and looser ones on triples. The bases are jun-cc-pV(n+d)Z for H, B to F and Al to Cl, cc-pwCVnZ for the d block, and aug-cc-pwCVnZ less its highest diffuse shell for the heavier p block, with core potentials from Cu on. The d block's outer cores and the heavier p block's d shells are correlated, and other cores are frozen. On 14 small reactions of ours, the local approximation was 0.014 eV (0.6% of their mean size) from canonical CCSD(T) on average, and at most 0.04 eV (3%), and bound every complex a little too weakly.", "water": "With outer waters, a water molecule's chemical potential is the step from (H₂O)₁₂ to (H₂O)₁₃, by the means of about 16 searches of each. Without them, it's that of one molecule in the continuum, at 55.34 mol/L.", "properties": "Charges, spins and Wiberg's bond orders are of ωB97M-V's orbitals in SMD, in intrinsic atomic orbitals that are built on the free atoms' Hartree–Fock orbitals. The frontier levels are that calculation's too, where the lowest empty one is often a diffuse state, and the dipole is about the centre of mass.", "tests": "Of 464 species that were searched again with twice the starts, 13 came out over 14 kJ/mol lower with outer waters, which is 2.5 powers of ten in a constant, and 13 as much higher. The largest fall was 25 kJ/mol. Of 925 searches of outer waters on ions that had several, 1 ended over 25 kJ/mol above their middle one, or the lower of two. Such a stray is left out, but wouldn't be noticed in a complex with a ligand, which nearly always has only one. In 189 reactions with no outer waters, ωB97M-V/def2-QZVPPD was 2.9 kJ/mol from the main method on average (4.2% of their free energies' mean size). In 189 reactions with no outer waters, ωB97M-V by Psi4 was 0.9 kJ/mol from the main method on average (1.3% of their free energies' mean size).", "runs": "The runs below include those on rival forms, whose warnings needn't apply to the forms that are used."}, "results": [{"model": "with 12 outer waters", "equation": "[Ge(OH)₄] + C₄H₆O₅ ⇌ [Ge(C₄H₅O₅)(OH)₃] + H₂O", "known_error": "We found too few measured constants of this sort to check it. As a rough guide, this is the check of our binding constants. Against 553 binding constants that were measured, or follow from measured constants, ωB97M-V's values with 12 outer waters were 2.5 powers of ten off on average (50% of their mean size), with a mean error of +1.8.", "scatter": "Independent searches of one solute's outer waters scatter by about 6 kJ/mol, which here is a standard deviation of about 1.3 in the value.", "log₁₀ K of exchange": {"ωB97M-V": 0.3, "PBE0-D3(BJ)": 0.0, "r²SCAN-D4": 0.3}, "agreement": "The 3 methods agree in sign, and span 0.3. They share the structures and the model of the water, whose errors aren't in that spread."}, {"model": "with no outer waters", "equation": "[Ge(OH)₄] + C₄H₆O₅ ⇌ [Ge(C₄H₅O₅)(OH)₃] + H₂O", "known_error": "We found too few measured constants of this sort to check it. As a rough guide, this is the check of our binding constants. Against 553 binding constants that were measured, or follow from measured constants, ωB97M-V's values with no outer waters were 9.3 powers of ten off on average (185% of their mean size), with a mean error of +9.3.", "log₁₀ K of exchange": {"ωB97M-V": -2.7, "PBE0-D3(BJ)": -3.0, "r²SCAN-D4": -2.6, "LC-ωPBE-D3(BJ)": -3.0, "CCSD(T)": -3.5}, "agreement": "The 5 methods agree in sign, and span 0.9, or 33% of ωB97M-V's value. They share the structures and the model of the water, whose errors aren't in that spread.", "in_another_continuum": {"ωB97M-V in C-PCM": -2.3}}], "free_energy's_parts_kJ_per_mol": {"ωB97M-V energy in a vacuum": -0.7, "ωB97M-V SMD solvation": -10.9, "B3LYP-D4 nuclear motion, with spin and symmetry": 27.1, "total with no outer waters": 15.5, "ωB97M-V change to the model with outer waters": -17.0, "total with 12 outer waters": -1.5}, "species": [{"species": "[Ge(OH)₄]", "spin": "singlet", "coordination_number": 4, "shape": "tetrahedral", "bonds_to_the_centre": [{"donor": "OH", "B3LYP-D4_lengths_Å": [1.774, 1.774, 1.774, 1.774], "ωB97M-V_bond_orders": [0.78, 0.78, 0.78, 0.78]}], "ωB97M-V_charges_e": {"Ge": 1.8, "OH, on average": -0.45}, "most_positive_proton": {"on": "O", "ωB97M-V_charge_e": 0.421, "B3LYP-D4_bond_length_Å": 0.971}, "ωB97M-V_levels_eV": {"highest filled": -11.522, "lowest empty": 0.445}, "ωB97M-V_dipole_D": 0.01, "ωB97M-V_SMD_solvation_energy_kJ_per_mol": -80.2, "CCSD_T1_diagnostic": 0.0129, "B3LYP-D4_zero_point_energy_kJ_per_mol": 140.5, "B3LYP-D4_symmetric_stretch_of_the_bonds_to_the_centre_cm⁻¹": 674, "symmetry_number": 12, "searched": {"relaxations by the learned potential": 264, "constitutions ranked by DFT": 5, "forms that DFT began to relax": 7}, "its_clusters_with_outer_waters": [{"hydrogen_bonds_given_to_the_outer_waters": 4, "hydrogen_bonds_taken_from_them": 3, "ωB97M-V_charge_on_them_e": 0.18, "B3LYP-D4_bonds_to_the_centre_Å": {"OH": [1.765, 1.769, 1.777, 1.778]}, "ωB97M-V_chemical_potential_less_that_with_no_outer_waters_kJ_per_mol": 5.1}, {"hydrogen_bonds_given_to_the_outer_waters": 4, "hydrogen_bonds_taken_from_them": 5, "ωB97M-V_charge_on_them_e": 0.08, "B3LYP-D4_bonds_to_the_centre_Å": {"OH": [1.765, 1.768, 1.78, 1.783]}, "ωB97M-V_chemical_potential_less_that_with_no_outer_waters_kJ_per_mol": 11.3}, {"hydrogen_bonds_given_to_the_outer_waters": 4, "hydrogen_bonds_taken_from_them": 5, "ωB97M-V_charge_on_them_e": 0.08, "B3LYP-D4_bonds_to_the_centre_Å": {"OH": [1.767, 1.77, 1.775, 1.782]}, "ωB97M-V_chemical_potential_less_that_with_no_outer_waters_kJ_per_mol": 9.2}]}, {"species": "C₄H₆O₅", "spin": "singlet", "the_ligands'_movable_protons_are_on": {"alcohol O": 1, "carboxyl O (like atom 4)": 1, "carboxyl O (like atom 2)": 1}, "most_positive_proton": {"on": "O", "ωB97M-V_charge_e": 0.433, "B3LYP-D4_bond_length_Å": 0.977}, "ωB97M-V_most_negative_donor's_charge_e": -0.63, "ωB97M-V_levels_eV": {"highest filled": -10.602, "lowest empty": 0.84}, "ωB97M-V_dipole_D": 5.03, "ωB97M-V_SMD_solvation_energy_kJ_per_mol": -75.2, "CCSD_T1_diagnostic": 0.0148, "B3LYP-D4_zero_point_energy_kJ_per_mol": 286.2, "symmetry_number": 1, "searched": {"relaxations by the learned potential": 220, "constitutions ranked by DFT": 2, "forms that DFT began to relax": 5}, "its_clusters_with_outer_waters": [{"hydrogen_bonds_given_to_the_outer_waters": 3, "hydrogen_bonds_taken_from_them": 4, "ωB97M-V_charge_on_them_e": 0.13, "ωB97M-V_chemical_potential_less_that_with_no_outer_waters_kJ_per_mol": -12.7}, {"hydrogen_bonds_given_to_the_outer_waters": 2, "hydrogen_bonds_taken_from_them": 4, "ωB97M-V_charge_on_them_e": 0.09, "ωB97M-V_chemical_potential_less_that_with_no_outer_waters_kJ_per_mol": -6.0}, {"hydrogen_bonds_given_to_the_outer_waters": 3, "hydrogen_bonds_taken_from_them": 6, "ωB97M-V_charge_on_them_e": 0.03, "ωB97M-V_chemical_potential_less_that_with_no_outer_waters_kJ_per_mol": -4.9}]}, {"species": "[Ge(C₄H₅O₅)(OH)₃]", "spin": "singlet", "coordination_number": 4, "shape": "tetrahedral", "bonds_to_the_centre": [{"donor": "alcohol O of C₄H₅O₅", "B3LYP-D4_lengths_Å": [1.792], "ωB97M-V_bond_orders": [0.71]}, {"donor": "OH", "B3LYP-D4_lengths_Å": [1.774, 1.776, 1.782], "ωB97M-V_bond_orders": [0.78, 0.77, 0.75]}], "ωB97M-V_charges_e": {"Ge": 1.75, "C₄H₅O₅": -0.35, "OH, on average": -0.47}, "the_ligands'_movable_protons_are_on": {"carboxyl O (like atom 4)": 1, "carboxyl O (like atom 2)": 1}, "most_positive_proton": {"on": "O", "ωB97M-V_charge_e": 0.44, "B3LYP-D4_bond_length_Å": 0.974}, "ωB97M-V_levels_eV": {"highest filled": -10.864, "lowest empty": 0.632}, "ωB97M-V_dipole_D": 13.38, "ωB97M-V_SMD_solvation_energy_kJ_per_mol": -135.5, "CCSD_T1_diagnostic": 0.0146, "B3LYP-D4_zero_point_energy_kJ_per_mol": 371.4, "symmetry_number": 3, "searched": {"relaxations by the learned potential": 264, "constitutions ranked by DFT": 32, "forms that DFT began to relax": 9}, "other_forms": [{"form": "[Ge(C₄H₄O₅)(OH)₂(H₂O)]", "spin": "singlet", "shape": "trigonal bipyramidal", "donors": {"alcohol O of C₄H₄O₅": 1, "carboxyl O (like atom 2) of C₄H₄O₅": 1, "OH": 2, "H₂O": 1}, "the_ligands'_movable_protons_are_on": {"carboxyl O (like atom 4)": 1}, "free_energy_above_it_with_no_outer_waters_kJ_per_mol": {"ωB97M-V": -6.5, "PBE0-D3(BJ)": -10.5, "r²SCAN-D4": -10.2, "LC-ωPBE-D3(BJ)": -9.7}}, {"form": "[Ge(C₄H₄O₅)(OH)₂(H₂O)₂]", "spin": "singlet", "shape": "octahedral", "donors": {"alcohol O of C₄H₄O₅": 1, "carboxyl O (like atom 2) of C₄H₄O₅": 1, "H₂O": 2, "OH": 2}, "the_ligands'_movable_protons_are_on": {"carboxyl O (like atom 4)": 1}, "free_energy_above_it_with_no_outer_waters_kJ_per_mol": {"ωB97M-V": 19.4, "PBE0-D3(BJ)": 20.2, "r²SCAN-D4": 12.5, "LC-ωPBE-D3(BJ)": 22.3}}], "B3LYP-D4_harmonic_wavenumbers_cm⁻¹": "53 64 73 94 118 132 139 153 196 217 230 244 259 270 315 329 366 458 488 497 522 571 573 630 647 673 682 684 706 798 841 908 925 950 960 1035 1059 1135 1188 1204 1246 1274 1299 1336 1376 1412 1436 1748 1759 3049 3069 3122 3591 3686 3727 3789 3793", "B3LYP-D4_atoms_Å": "Ge 0.000 0.000 0.000; O -0.256 1.669 0.602; C -1.460 2.386 0.729; C -1.506 3.580 -0.227; C -1.688 3.223 -1.682; O -2.052 2.129 -2.080; O -1.470 4.191 -2.570; C -2.673 1.471 0.618; O -2.563 0.264 0.488; O -3.825 2.105 0.724; H -1.506 2.797 1.753; H -0.584 4.168 -0.104; H -2.338 4.250 0.047; O 1.778 -0.119 -0.037; O -0.596 -0.250 -1.655; O -0.300 -1.344 1.120; H 2.176 0.499 -0.670; H -1.182 5.022 -2.151; H -1.246 -1.417 1.324; H -4.570 1.473 0.673; H -1.198 0.481 -1.905", "forms_compared_with_outer_waters": {"about": "Each is from its own search, and as DFT left it. Their free energies are by ωB97M-V and the learned potential's vibrations, and are unsure by about 10 kJ/mol. ", "forms": [{"form": "[Ge(C₄H₅O₅)(OH)₃]", "spin": "singlet", "shape": "trigonal bipyramidal", "donors": {"alcohol O of C₄H₅O₅": 1, "carboxyl O (like atom 2) of C₄H₅O₅": 1, "OH": 3}, "the_ligands'_movable_protons_are_on": {"carboxyl O (like atom 4)": 1, "carboxyl O (like atom 2)": 1}, "free_energy_kJ_per_mol": 0}, {"form": "[Ge(C₄H₄O₅)(OH)₂(H₂O)]", "spin": "singlet", "shape": "trigonal bipyramidal", "donors": {"alcohol O of C₄H₄O₅": 1, "carboxyl O (like atom 2) of C₄H₄O₅": 1, "OH": 2, "H₂O": 1}, "the_ligands'_movable_protons_are_on": {"carboxyl O (like atom 4)": 1}, "free_energy_kJ_per_mol": 2}]}, "its_clusters_with_outer_waters": [{"its_form_in_this_cluster": {"form": "[Ge(C₄H₅O₅)(OH)₃]", "spin": "singlet", "shape": "trigonal bipyramidal", "donors": {"alcohol O of C₄H₅O₅": 1, "carboxyl O (like atom 2) of C₄H₅O₅": 1, "OH": 3}, "the_ligands'_movable_protons_are_on": {"carboxyl O (like atom 4)": 1, "carboxyl O (like atom 2)": 1}}, "hydrogen_bonds_given_to_the_outer_waters": 4, "hydrogen_bonds_taken_from_them": 8, "ωB97M-V_charge_on_them_e": 0.04, "B3LYP-D4_bonds_to_the_centre_Å": {"alcohol O of C₄H₅O₅": [1.814], "carboxyl O (like atom 2) of C₄H₅O₅": [2.16], "OH": [1.79, 1.79, 1.817]}, "ωB97M-V_chemical_potential_less_that_with_no_outer_waters_kJ_per_mol": -25.4}], "the_first_cluster's_B3LYP-D4_atoms_Å": "Ge 0.000 0.000 0.000; O 0.468 1.521 0.870; C -0.489 2.377 1.450; C -0.246 3.836 1.038; C -0.417 4.032 -0.455; O -1.500 3.828 -0.995; O 0.618 4.412 -1.173; C -1.877 1.870 1.090; O -1.951 0.836 0.401; O -2.889 2.508 1.549; H -0.418 2.322 2.550; H 0.753 4.130 1.379; H -0.984 4.473 1.546; O 1.691 -0.653 -0.121; O -0.434 0.173 -1.728; O -0.617 -1.429 0.883; H 2.296 -0.082 -0.656; H 1.492 4.553 -0.647; H -1.552 -1.337 1.124; H -3.822 2.099 1.230; H -0.132 -0.615 -2.265; O -4.794 0.975 -1.771; H -3.924 1.297 -2.135; H -5.471 1.344 -2.358; O 2.886 4.712 -0.035; H 2.893 5.353 0.693; H 3.055 3.821 0.387; O -2.399 1.799 -2.727; H -2.144 2.612 -2.249; H -1.741 1.140 -2.402; O -5.093 1.639 0.786; H -5.340 0.827 1.256; H -5.008 1.381 -0.180; O 1.870 -3.135 -1.179; H 2.787 -3.332 -1.421; H 1.890 -2.228 -0.774; O 3.339 0.986 -1.572; H 2.667 1.433 -2.152; H 4.000 0.594 -2.162; O 0.957 0.027 3.878; H 1.242 -0.086 4.796; H 1.553 -0.564 3.357; O 0.358 -1.954 -3.170; H -0.399 -2.512 -3.405; H 0.894 -2.496 -2.541; O 2.585 -1.574 2.305; H 2.383 -1.145 1.440; H 2.113 -2.429 2.217; O 0.864 -3.718 1.457; H 1.292 -3.788 0.580; H 0.252 -2.960 1.326; O 1.262 2.100 -2.910; H 1.072 2.948 -2.471; H 0.600 1.477 -2.535; O 3.171 2.223 0.912; H 3.428 1.785 0.072; H 2.227 1.970 1.009"}], "run_times": ["a search by a learned potential (OrbMol-v2, with a cheap continuum), with single points by B3LYP-D4 in C-PCM water in PySCF, 2 runs (3 to 12 atoms): 18 to 79 s each on 8 vCPUs (AMD EPYC, Intel Xeon).", "relaxation of the likeliest forms by B3LYP-D4 in C-PCM water, in PySCF, 3 runs (3 to 12 atoms): 17 to 182 s each on 4 vCPUs (AMD EPYC).", "a search by a learned potential (OrbMol-v2, with a cheap continuum), with single points and forces by B3LYP-D4 in C-PCM water in PySCF (15 atoms): 105 s on 8 vCPUs (AMD EPYC).", "vibrations by B3LYP-D4 in C-PCM water, in PySCF, 2 runs (3 to 9 atoms): 5 to 108 s each on 4 vCPUs (AMD EPYC).", "def2-TZVPD single points in PySCF, in four functionals in SMD water, and in ωB97M-V also in C-PCM and a vacuum, 12 runs (3 to 21 atoms): 11 to 1,363 s each on 4 vCPUs (AMD EPYC, Intel Xeon).", "a search for forms with more bound waters by a learned potential (OrbMol-v2, with a cheap continuum), with single points by B3LYP-D4 in C-PCM water in PySCF, 2 runs (15 to 24 atoms): 37 to 58 s each on 8 vCPUs (Intel Xeon).", "a search of outer waters by a learned potential (OrbMol-v2, with a cheap continuum), 8 runs (45 to 57 atoms): 474 to 1,377 s each on 32 vCPUs (AMD EPYC, Intel Xeon).", "relaxation with outer waters by B3LYP-D4 in C-PCM water, in PySCF, 8 runs (45 to 57 atoms): 493 to 841 s each on 16 vCPUs (AMD EPYC, Intel Xeon).", "vibrations with outer waters by B3LYP-D4 in C-PCM water, in PySCF, 12 runs (45 to 57 atoms): 1,261 to 2,931 s each on 32 vCPUs (AMD EPYC, Intel Xeon).", "def2-TZVPD single points in PySCF, in three functionals in SMD water, 6 runs (45 to 51 atoms): 527 to 1,460 s each on 16 vCPUs (AMD EPYC, Intel Xeon).", "a search by a learned potential (OrbMol-v2, with a cheap continuum), with single points by B3LYP-D4 in C-PCM water in PySCF (15 atoms): 135 s on 16 vCPUs (AMD EPYC).", "relaxation of the likeliest forms by B3LYP-D4 in C-PCM water, in PySCF, 2 runs (15 to 24 atoms): 253 to 832 s each on 8 vCPUs (AMD EPYC, Intel Xeon).", "vibrations by B3LYP-D4 in C-PCM water, in PySCF, 4 runs (15 to 24 atoms): 137 to 990 s each on 16 vCPUs (AMD EPYC).", "a search by a learned potential (OrbMol-v2, with a cheap continuum), with single points and forces by B3LYP-D4 in C-PCM water in PySCF (27 atoms): 508 s on 16 vCPUs (Intel Xeon).", "def2-TZVPD single points in PySCF, in four functionals in SMD water, and in ωB97M-V also in C-PCM and a vacuum (24 atoms): 745 s on 8 vCPUs (Intel Xeon).", "def2-TZVPD single points in PySCF, in three functionals in SMD water, 2 runs (57 atoms): 820 to 967 s each on 32 vCPUs (AMD EPYC)."]}